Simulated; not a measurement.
{"formula": "BaMg2Sb2", "space_group": "P-3m1", "property": "band gap under pressure", "method": {"name": "r²SCAN+rVV10, from cells of slightly less and more volume with the shape and atoms relaxed, at 0 K", "program": "dft", "known_error": "In our tests of r²SCAN on nine mostly stiff crystals without moments, the gap's dE/d ln V was on average 1.0 eV from the measured one and its dE/dP 7 meV per GPa, though a soft crystal's error per GPa can be many times that."}, "notes": ["The slopes leave out spin–orbit coupling, which can change them.", "The remaining notes are on the crystal's structure and ground state.", "Without spin–orbit coupling, a narrow gap in r²SCAN+rVV10 of a compound of Sb, Te, Hg or Tl can be too wide as well as too narrow.", "With spin–orbit coupling a gap in r²SCAN+rVV10 is usually too narrow, so it needn't be nearer the real one than the gap without."], "caution": "Some of these results are doubtful; see the notes after them.", "values": {"gap_slope_with_pressure_meV_per_GPa": -18.2, "gap_slope_with_log_volume_eV": 0.74, "least_direct_gap_slope_with_log_volume_eV": 0.7, "hydrostatic_bulk_modulus_GPa": 41.0}, "structure": {"cell": {"a": 4.773, "c": 8.144}, "sites": [["Ba", "1a", 0, 0, 0], ["Mg", "2d", "1/3", "2/3", 0.3764], ["Sb", "2d", "1/3", "2/3", 0.7315]], "relaxed_in": "r²SCAN+rVV10", "starting_structure": "a measured one from the Crystallography Open Database"}, "ground_state": {"method": "r²SCAN+rVV10", "program": "dft", "energy_above_hull_meV_per_atom": 0, "band_gap_eV": 1.16, "band_gap_with_spin_orbit_eV": 0.95, "magnetic_order": "none"}, "notes_on_the_results": {"notes": ["With 2% less and more volume (steps of 0.02 in ln V), and the shape and atoms relaxed, the pressure changes by +0.85 and −0.79 GPa, which is a bulk modulus of 41.0 GPa. Each 1% of volume changes a by 0.33% and c by 0.34%.", "The r²SCAN+rVV10 gap changes by −15 meV when squeezed and by +14 meV when stretched, so dE/d ln V is 0.74 eV and dE/dP is −18.2 meV per GPa.", "The least direct gap changes by −15 meV when squeezed and by +13 meV when stretched, so its dE/d ln V is 0.70 eV and its dE/dP is −17.1 meV per GPa.", "A slope of under 1 eV in the volume is within the method's error, so even its sign is unsure.", "The remaining notes are on the crystal's structure and ground state.", "Learned potentials relaxed some other structures of this formula and put them higher, and DFT didn't calculate them, so one may still be lower."]}, "run_times": {"this_property": ["r²SCAN+rVV10 relaxation in a fixed cell, 4 runs (5 atoms, 288 k-points): from 8 s (3 steps) to 29 s (2 steps) on 16 vCPUs, summing to 58 s.", "r²SCAN+rVV10 relaxation in a fixed cell (5 atoms, 288 k-points, 3 steps): 15 s on 4 vCPUs (AMD EPYC).", "r²SCAN+rVV10 single point with band energies, 3 runs (5 atoms, 75 k-points, bands at 25 k-points): 4 s each on 4 vCPUs (AMD EPYC), summing to 12 s.", "Together these used 17 vCPU-minutes."]}}